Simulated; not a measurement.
{"formula": "KGaSnTe3", "space_group": "Cmcm", "property": "Mössbauer parameters", "of": {"nucleus": "119Sn"}, "method": {"name": "r²SCAN+rVV10", "program": "dft", "known_error": "In our tests its isomer shifts missed 27 measured ones by 0.12 mm/s on average, and its splittings were typically a quarter off, and too large for tin(II)."}, "notes": ["The parameters are for atoms at rest. Velocities are for the γ ray of 23.87 keV. The splitting has the sign of eQVzz, for the excited level's tabulated quadrupole moment Q of −132 mb (Stone, IAEA, INDC(NDS)-0833, 2021).", "The isomer shift is against CaSnO₃ or SnO₂, from the density at the nucleus by a straight line that is fitted to the measured shifts of 27 sites. How well it ranks similar crystals hasn't been tested.", "Spin–orbit coupling is left out, which can move the gradients at and beside Sn and Te. In our tests it moved some heavy elements' by next to nothing, and Bi's in Bi₂Se₃ by over half."], "values": {"sites": {"Sn": {"isomer_shift_mm_per_s": 3.56, "quadrupole_splitting_mm_per_s": -0.07, "Vzz_1e21_V_per_m2": 0.79, "asymmetry": 0.06, "Vzz_axis": "at 50° to its shortest bond (to Te)"}}}, "structure": {"cell": {"a": 4.433, "b": 15.285, "c": 11.834}, "sites": [["K", "4c", 0, 0.2563, 0.25], ["Ga", "4c", 0, 0.5461, 0.25], ["Sn", "4a", 0, 0, 0], ["Te", "4c", 0, 0.9393, 0.25], ["Te", "8f", 0, 0.362, 0.5649]], "relaxed_in": "r²SCAN+rVV10", "starting_structure": "a calculated one from the Open Quantum Materials Database"}, "ground_state": {"method": "r²SCAN+rVV10", "program": "dft", "energy_above_hull_meV_per_atom": 33, "magnetic_order": "none"}, "notes_on_the_results": {"notes": ["By Löwdin's projections, Sn's valence shell holds 1.88 s and 1.89 p electrons, of which the p orbital along the axis of Vzz holds 0.64 electrons, and the two across it 0.62 each on average. These counts move charge from anions to cations, so they compare only between sites with like neighbours, and to about 0.03 electron. In our tests an imbalance of under 0.2 electron followed the gradient poorly. In a few test crystals an s electron was worth about +3.6 mm/s of shift, and a p electron −0.4."]}, "run_times": {"this_property": ["r²SCAN+rVV10 single point with electric field gradients, 2 runs (12 atoms): 14 s (288 k-points) and 19 s (576 k-points) on 16 vCPUs (Intel Xeon).", "r²SCAN+rVV10 single point (12 atoms, 288 k-points): 26 s on 16 vCPUs (Intel Xeon).", "Together these used 16 vCPU-minutes."]}}